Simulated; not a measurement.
{"what": "Modifying a surface, as before an etch: added HF, on AlN(10-10), with one NH₂ on each top Al and one H on each top N", "coverage": "4 HF molecules in the cell, which is 4.3 per nm², or 2/3 for each (1×1) cell of the unreconstructed face", "series": "The coverage changes, through 1, 2, 4, 6 and 8 in the cell.", "method": "Plane-wave PAW DFT in our DFT code, with a smooth cutoff centred on 570 eV, a Γ-centred 2×2 mesh, a dipole correction, and Gaussian smearing of 0.02 eV, extrapolated to zero. Slabs and gases were relaxed in r²SCAN+rVV10. RPBE, rev-vdW-DF2 and HSE06 are single points on the r²SCAN+rVV10 structures and lattice, and of those only rev-vdW-DF2 has dispersion. The cell keeps the untreated lattice, so a modified layer can be strained. Energies have no zero-point, thermal or spin–orbit terms, and none is a barrier. Each slab's energy had a search for lower electronic states, spin-polarised ones included (a lighter one in HSE06). Each gas is the lowest of a few shapes, in each functional's own lowest spin, which needn't be the measured ground state.", "starting_surface": "Al₄₈H₃₆N₆₀, over 92.6 Å². The slab was cut from the bulk crystal, with 4 bilayers and the same ending on its back. That and the lowest 2 bilayers are held. The best arrangements from annealing with the learned potential PET-MAD-S were at most 0.01 eV lower in DFT.", "search": "Basin hopping with short anneals, on the learned potentials PET-MAD-XS and PET-MAD-S (1.6), which have no spin, tried 8,041 structures, with the added atoms on the surface, in its bonds and beneath it. The lowest structures on like materials, at a neighbouring coverage (after a further search) and with other added elements were also tried here, first on a learned potential. The structure shown was missed by this coverage's own search, and found by a further search from a neighbouring coverage's lowest. The surface's own atoms could move, but none was added or lost. A structure didn't count if a molecule had come off (but for a hydride that hydrogen bonds hold), if two like added atoms had bonded, if one lay among the held atoms, or if it stood over 6 Å above the starting top. DFT calculated 21 of them and relaxed 16, with PET-MAD-S choosing the optimiser's steps. The lowest in this cell needn't be the real surface's form, nor one that it can reach.", "known_errors": "This surface's values haven't been checked against measurements. On elemental metals, r²SCAN+rVV10 overbound 14 measured adatoms by a mean 12% of their bonds (0.41 eV), and RPBE erred by 5%. Against nine measured enthalpies of reactions among main-group gases, the bare electronic energies were off by a mean 2% (0.16 eV) in r²SCAN+rVV10, 8% in RPBE, 5% in rev-vdW-DF2 and 2% in HSE06. Against four of tungsten's fluorides, which also lack spin–orbit coupling, r²SCAN+rVV10 overbound by a mean 7% (0.9 eV). Removal energies haven't been checked against measurements, and aren't etch rates. They can jump by several eV between coverages, with how well the hole heals. Of about 1,600 whose remaining atoms another calculation also reached, a fifth were over 10% lower with the rest in its lowest known form. RPBE's removal energies can be far below the others'. In one test each on Si, TiN and HfO₂, relaxing the slabs in RPBE at its own volume raised them by 1, 5 and 19% (up to 0.65 eV), which closed under a fifth of that difference. A second search, twice as hard and from another seed, ended over 0.05 eV a cell above or below the first in 3 of 78 plain overlayers, and in 33 of 76 rebuilt layers. Those 33 differed by a median 3% of the mean reaction energy (0.04 eV), and four by over 10%. On the same structures and one k-point, VASP differed from our DFT code by a mean 0.7% in both 173 reaction energies (0.01 eV) and 100 removal energies (0.03 eV).", "lowest_structure_in_r²SCAN+rVV10": "The added atoms lie on the surface, and break none of its back bonds. Still whole: 0 of the 4 HF. Formed, and still on the surface: 5 NH₃ (1 bonded to an atom of the surface).", "reaction_energies_eV (negative is downhill)": [{"reaction": "HF(g) → HF(surface, split or whole)", "mean_from_the_starting_surface": {"r²SCAN+rVV10": -1.84, "RPBE": -1.51, "rev-vdW-DF2": -1.71, "HSE06": -1.63}, "methods_on_its_sign": "they agree", "mean_from_2_to_4_in_the_cell": {"r²SCAN+rVV10": -1.81, "RPBE": -1.42, "rev-vdW-DF2": -1.67, "HSE06": -1.56}}], "taking_off_an_atom": {"about": "The energy to take one atom of the surface into the gas, alone or with ligands from within 5 Å. PET-MAD-S ranked up to 12 unlike atoms that have enough within that reach, mostly with only their own and the nearest others, and DFT relaxed what the easiest of those left behind. That had no further search, so each value is an upper bound on its reaction's energy in this cell. A lone atom was taken from a modified site. Bonds and moves are net changes, since a like atom can drop into the hole. Only these products were tried.", "from_this_surface": [{"leaves_as": "AlF₃(g)", "its_unpaired_electrons_in_r²SCAN+rVV10": 0, "energy_eV": {"r²SCAN+rVV10": 7.28, "RPBE": 5.6, "rev-vdW-DF2": 6.64, "HSE06": 6.57}, "methods_on_the_sign": "they agree", "bonds_cut": {"Al–N": 4, "Al–F": 3}, "net_bonds_gained_by_the_rest": {"Al–N": 2}, "its_ligands": "It had none of its 3 ligands, and took 3 from other atoms.", "atoms_tried": 6, "largest_move_of_the_rest_Å": 4.68}, {"leaves_as": "NH₃(g)", "its_unpaired_electrons_in_r²SCAN+rVV10": 0, "energy_eV": {"r²SCAN+rVV10": 0.48, "RPBE": -0.01, "rev-vdW-DF2": 0.4, "HSE06": 0.21}, "methods_on_the_sign": "too near zero to tell", "its_ligands": "It had 3 of its 3 ligands already.", "atoms_tried": 11, "largest_move_of_the_rest_Å": 0.45}]}, "the_modified_layer": {"about": "All in r²SCAN+rVV10, as means over each group. For the surface's own atoms, two numbers are the values before and after the modification. Bonds are judged by distance. A back bond joins two of the starting surface's atoms, other than H and terminal groups, and counts as broken once it's 25% longer or another atom has gone into it. ICOHP (more negative for a stronger covalent bond, and not a bond energy) and the bond order ICOBI come from our DFT code's own, still provisional projection, and compare only between bonds of the same elements. Bader's charges are left out where their basins are in doubt. Löwdin's depend on the projection, and show only trends.", "added_atoms": [{"atoms": "4 F, bonded to 1 Al", "height_over_those_Å": 1.62, "Bader_charge_e": -0.9, "Löwdin_charge_e": -0.55, "F–Al": {"length_Å": 1.698, "ICOHP_eV": -7.26, "ICOBI": 0.56}}, {"atoms": "4 H, bonded to 1 N", "height_over_those_Å": -0.16, "Bader_charge_e": 0.4, "Löwdin_charge_e": 0.31, "H–N": {"length_Å": 1.019, "ICOHP_eV": -9.17, "ICOBI": 0.87}}], "lowest_and_highest_added_atom_over_the_starting_top_Å": [-0.96, 0.57], "mean_distance_to_the_nearest_like_added_atom_Å": {"H": 2.72, "F": 3.59}, "the_surface's_atoms": [{"atoms": "4 Al, bonded to 1 F of the added atoms", "rise_Å": -0.06, "Bader_charge_e": [2.51, 2.53], "change_of_Löwdin_charge_e": 0.1, "back_bonds_an_atom": {"before": 3.0, "kept": 3.0}, "kept_back_bonds": {"to": "N", "length_Å": [1.898, 1.875], "ICOHP_eV": [-5.41, -5.66], "ICOBI": [0.581, 0.605]}}, {"atoms": "4 N, bonded to 1 H of the added atoms", "rise_Å": 1.27, "Bader_charge_e": [-1.55, -1.12], "change_of_Löwdin_charge_e": 0.15}], "broken_back_bonds_in_the_cell": 0, "held_by_hydrogen_bonds_alone": {"NH₃": 4}}, "levels_eV": {"about": "The edges are the highest filled and lowest empty levels on the mesh, from the vacuum over the top face. The whole slab's are often states of its untreated back, so the upper half's take only levels with a third or more of their weight above about the starting slab's middle, and can jump by 1 eV or more as a level crosses that share. They are a thin slab's, which may be surface states, and aren't the bulk's ionisation energy or electron affinity.", "edges": {"r²SCAN+rVV10": {"before": {"whole_slab": [-5.29, -1.14], "upper_half": [-5.29, -1.14]}, "after": {"whole_slab": [-4.86, -0.71], "upper_half": [-4.9, -0.71]}}, "HSE06": {"before": {"whole_slab": [-5.93, -1.02], "upper_half": [-5.93, -1.02]}, "after": {"whole_slab": [-5.51, -0.7], "upper_half": [-5.51, -0.7]}}}, "rise_of_the_vacuum_level_over_the_held_atoms'_potential": {"r²SCAN+rVV10": -0.43, "RPBE": -0.42, "rev-vdW-DF2": -0.42, "HSE06": -0.4}}, "other_structures": {"others_that_r²SCAN+rVV10_relaxed_to_within_0.01_to_0.2_eV_a_cell": 3, "some_with_other_sites_or_bonds (which needn't be the next lowest)": [{"r²SCAN+rVV10_energy_above_this_one_eV_a_cell": 0.32, "added_atoms": "4 H bonded to 1 N; 3 F bonded to 1 Al; 1 F bonded to 2 Al. Broken bonds of the surface's own: 0."}, {"r²SCAN+rVV10_energy_above_this_one_eV_a_cell": 0.37, "added_atoms": "4 F bonded to 1 Al; 4 H bonded to 1 N. Broken bonds of the surface's own: 2."}]}, "structure": {"about": "Relaxed in r²SCAN+rVV10, in Cartesian Å, and without its 96 deepest atoms.", "cell": [[10.556, 0.0, 0.0], [-4.685, 8.773, 0.0], [0.0, 0.0, 34.0]], "added": ["H 2.30 6.75 16.60", "H 2.40 0.92 16.45", "H -0.10 5.61 16.28", "H 10.23 0.55 16.16", "F 8.31 1.06 15.11", "F 5.89 5.41 15.11", "F 0.47 2.54 15.11", "F 0.81 8.26 15.07"], "others": ["H 0.53 5.15 17.71", "H 0.32 0.00 17.55", "H 3.69 1.21 17.42", "H 3.77 7.11 17.20", "N 0.62 5.03 16.71", "N -4.31 8.69 16.54", "N 3.29 1.43 16.52", "H 0.36 4.06 16.50", "N 3.19 7.17 16.37", "H 5.96 7.75 16.31", "H 3.01 8.16 16.21", "H 2.39 4.54 15.89", "H -1.29 7.36 15.82", "H 3.92 1.06 15.81", "H -2.60 6.39 15.77", "H 3.23 3.12 15.75", "H 4.02 4.58 15.69", "N 3.17 4.10 15.39", "N -1.79 6.69 15.24", "H 1.49 0.46 14.42", "H 4.56 7.74 14.41", "H 6.97 3.41 14.40", "H 1.91 6.36 14.38", "H -0.90 4.97 14.34", "Al -2.12 7.29 13.54", "Al 2.96 4.34 13.49", "Al 5.24 0.07 13.49", "Al 8.02 1.46 13.49", "Al 0.20 2.92 13.48", "Al 5.68 5.84 13.47", "N 1.66 0.19 13.45", "N 4.79 7.50 13.44", "N 7.14 3.12 13.44", "N 2.06 6.02 13.43", "N 4.39 1.67 13.43", "N -0.68 4.57 13.42", "Al 2.79 1.48 12.62", "N 6.93 0.21 12.62", "Al 5.43 2.89 12.62", "N 1.84 3.13 12.61", "N -3.23 6.06 12.61", "N 4.59 4.60 12.61", "N -0.89 1.68 12.61", "N -0.50 7.52 12.60", "Al 0.00 0.02 12.59", "Al 3.12 7.33 12.58", "Al 0.39 5.88 12.58", "Al 8.20 4.41 12.57"]}, "run_times": ["r²SCAN+rVV10 relaxation of the starting surface in our DFT code, with other functionals' single points (144 atoms): 499 s on 16 vCPUs (AMD EPYC).", "r²SCAN+rVV10 relaxations of a gas in our DFT code, with other functionals' single points, 3 runs (2 to 4 atoms): 56 to 1,851 s each on 8 vCPUs (AMD EPYC).", "relaxations with the treatment undone, on the learned potential PET-MAD-S (1.6): 55 s on 16 vCPUs (AMD EPYC 9755).", "HSE06 single points in our DFT code, from r²SCAN+rVV10's states (144 atoms): 369 s on 32 vCPUs (Intel Xeon).", "basin hopping on the learned potentials PET-MAD-XS and PET-MAD-S (1.6), 5 runs (152 atoms): 4,081 to 6,391 s each on 16 vCPUs (AMD EPYC, Intel Xeon).", "r²SCAN+rVV10 relaxations of a coverage's candidates in our DFT code, with other functionals' single points, 3 runs (152 atoms): 643 to 2,976 s each on 16 vCPUs (AMD EPYC 9755, Intel Xeon).", "relaxations with a learned potential, and not DFT, 3 runs (152 atoms): 2 to 3 s each on one shared H100.", "r²SCAN+rVV10 relaxations of the surfaces that products leave behind, in our DFT code, with other functionals' single points (148 atoms): 1,926 s on 16 vCPUs (AMD EPYC 9755).", "HSE06 single points in our DFT code, from r²SCAN+rVV10's states (152 atoms): 74 s on one H100."]}